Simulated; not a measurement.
{"property": "core-level binding energies and their shifts (XPS)", "surface": "bare amorphous InGaZnO₄", "species": "ZnMe2 (dimethylzinc), adsorbed whole. 1 of its C is bonded to 1 Zn of the surface; its Zn is bonded to 1 O and 1 Zn of the surface.", "structure_from": "r²SCAN+rVV10 in our DFT code relaxed it, after a search with a learned potential. It's the lowest structure found in which the adsorbate stays whole, but the search also met a lower product of a reaction. In that functional it lies at -1.34 eV from the clean slab and the free adsorbate.", "series": ["Core levels after adsorption of compounds of Zn on bare amorphous InGaZnO₄, changing the ligands"], "slab": "The slab was cut from a glass that the learned potential PET-MAD-S 1.6 quenched from the melt, and that r²SCAN+rVV10 relaxed to zero stress. Its lower part is held, and carries three split water molecules. That potential placed the water, and annealed the slab, and r²SCAN+rVV10 then chose among several forms. Here its cell has 51 O, 13 Zn, 12 In, 12 Ga, 12 H and 2 C in all, on 1.16 nm², which makes 0.86 of the added species per nm². This is one patch of 1.2 nm² of one glass, whose sites differ from each other and from other patches'.", "definition": "A binding energy is the energy that takes one electron out of that atom's core shell, with the other electrons relaxed and the nuclei held, as in the main line of an X-ray photoelectron spectrum (XPS). It counts from the clean face's vacuum level, with the substrate's own lines held where they are on the clean face, as spectra are aligned in practice. A measured spectrum counts from the sample's Fermi level, and so lies several eV lower, so it's the distances between the lines here, the substrate's included, that compare with one. A shift is this line less the other, so that a positive one is a higher binding energy. Its initial-state part is the change in the depth of the shell's Kohn–Sham level without a hole, and its final-state part is the rest, which is negative where the hole is better screened. Satellites, multiplets and vibrations are left out.", "method": "Plane-wave PAW DFT in VASP 6.6.1, in r²SCAN, HSE06 and PBEsol, all on that one structure, with a cutoff of 450 eV, real-space projectors, Gaussian smearing of 0.05 eV, the Γ point, and the Coulomb kernel cut off across the vacuum. The PAW files are O, Zn, In_d, Ga_d, H and C. Each energy is the difference of two self-consistent total energies, with and without the hole (ΔSCF). The hole is spherical and has no spin, and the rest of the core is frozen. The runs have no spin. The electron leaves the slab. Our own classical correction turns the thin slab, with a hole in every cell, into a thick solid with one hole. It treats the hole as a charge in a layered dielectric (after Komsa and Pasquarello, Phys. Rev. Lett. 110, 095505, 2013), whose permittivity is the slab's own answer to a field in r²SCAN. With a hole the bands' fillings are held, with few or no empty bands, so VASP's warnings of too few bands and of their order are expected. The energy is minimised until a step gains under 3 meV, or for at most 16 steps (twice, if those still gain over 30), in PBEsol from the ground state's orbitals, and then in each other functional from the last one's. That aims at the state which grows out of the ground state, though where the hole pulls an empty level down, electrons can drift into it. Charges are Bader's, from critic2, and count the hole's own. They're only a rough guide to a shift, since a hole makes its atom's basin swell, and the border between two atoms of one element moves easily. So a species' gain of Bader electrons overstates what the hole draws from the slab, most of all where its atom is bonded to the surface. A bond here is a distance within about 0.4 Å of the sum of two covalent radii.", "scale": "The calculation gives only differences, so each functional is made to match one measured line of each element, which no shift depends on: Zn 2p3/2 at 1021.8 eV from the Fermi level in zinc (as given by the X-Ray Data Booklet), with HSE06 made to match r²SCAN on ZnMe2 gas instead; C 1s at 290.84 eV in CH4 gas (as given by Wang and Chong, 2025); O 1s at 539.9 eV in H2O gas (as given by Ozaki et al., 2016); Ga 2p3/2 at 1116.4 eV from the Fermi level in gallium (as given by the X-Ray Data Booklet), with HSE06 made to match r²SCAN on GaMe3 gas instead; In 3d5/2 at 443.9 eV from the Fermi level in indium (as given by the X-Ray Data Booklet), with HSE06 made to match r²SCAN on InMe3 gas instead. ", "known_errors": "Our lab check was on OH, water and small molecules on oxides, half of them on TiO₂. r²SCAN missed 14 measured shifts between two lines of one element in one sample by 0.30 eV on average, or 11% of their mean size (HSE06 by 0.31 eV and PBEsol by 0.29 eV), and by 1.1 at most, and had the right sign in 14 of the 14 of 0.2 eV or more. It missed 4 distances between lines of unlike elements by 0.34 eV on average, or 0.16% (HSE06 by 0.26 eV and PBEsol by 0.53 eV), and by 0.5 at most. That met our own marks. It had no case like this one, with such a species on this sort of substrate, so these values' errors may be larger. The scale of Zn, Ga and In is set in a metallic crystal, and carries over to other materials less well. On such scales r²SCAN's binding energies of gases were off from measurements by -0.1 to +0.1 eV for Sn, -1.2 to -0.3 eV for Ti, -1.1 to -0.3 eV for Cr, +0.3 to +0.4 eV for Fe and +0.2 to +0.9 eV for Co (at most 0.3%), and no other element was tested. A distance between such a line and another element's has that error too, and shifts between like compounds should be surer. On the molecules by which we chose the PAW files, r²SCAN's shifts differed on average from those of all-electron PySCF, whose whole core relaxes, by 0.14 eV for Zn (6%; 3 molecules; 0.29 eV in the final-state part alone), 0.05 eV for C (1%; 10 molecules; 0.03 eV in the final-state part alone), 0.03 eV for O (2%; 8 molecules; 0.05 eV in the final-state part alone), 0.04 eV for Ga (2%; 4 molecules; 0.29 eV in the final-state part alone) and 0.04 eV for In (2%; 3 molecules; 0.08 eV in the final-state part alone). In tests on a few insulators and semiconductors, a line moved by 0.03 eV on average and 0.16 at most with the holes twice as far apart, at the same coverage (21 holes, in PBEsol); by 0.03 eV on average and 0.10 at most with a thicker slab (9 holes, in PBEsol); by 0.01 eV on average and 0.08 at most with a finer k-mesh (15 holes, in PBEsol); by 0.03 eV on average and 0.13 at most with a cutoff of 600 eV and exact projectors (9 holes, in r²SCAN). Between our thin slabs of one compound, the distance of the substrate's own lines from each other varies by up to about 0.4 eV (0.7 in SrTiO₃). No shift of a surface species from a free molecule was checked against measurements, and such a one also has the error of the face's vacuum level. The lines are for this coverage, and include the field of the species in the other cells. In three PBEsol tests outside metals, a quarter of the coverage moved a line by 0.14 to 0.37 eV, or 14 to 27% of the species' change to the vacuum level. A line also depends on its structure: bonds 0.02 Å shorter moved one molecule's Hf 4f by 0.22 eV.", "substrate": {"about": "Its own lines are of a hole on one atom near the clean slab's middle, which is only 5 Å under its outermost atoms, moved by their initial-state shifts to the mean of that element's atoms there.", "binding_energy_eV": {"In 3d5/2": {"r²SCAN": 450.38, "HSE06": 450.5, "PBEsol": 450.19}, "Ga 2p3/2": {"r²SCAN": 1123.01, "HSE06": 1123.15, "PBEsol": 1122.76}, "Zn 2p3/2": {"r²SCAN": 1027.16, "HSE06": 1027.3, "PBEsol": 1027.0}, "O 1s": {"r²SCAN": 536.04, "HSE06": 536.05, "PBEsol": 536.09}}, "standard_deviation_of_those_atoms'_levels_in_r²SCAN_eV": {"In": 0.25, "Ga": 0.2, "Zn": 0.23, "O": 0.27}, "electronic_permittivity_in_the_slab's_middle_in_r²SCAN": 4.2, "change_of_the_vacuum_level_from_the_clean_face's_in_r²SCAN_eV": -0.55}, "lines": [{"line": "Zn 2p3/2", "atom": "Zn1", "which_is": "Zn in ZnMe2, bonded to 2 C, and to O and Zn of the surface", "atoms_like_it_with_itself": 1, "bond_lengths_ang": {"C": [1.93, 2.1], "surface O": [2.08], "surface Zn": [2.66]}, "height_over_the_clean_face's_outermost_heavy_atom_ang": 0.6, "binding_energy_eV": {"r²SCAN": 1028.05, "HSE06": 1028.13, "PBEsol": 1027.91}, "shifts": [{"from": "the substrate's own line", "eV": {"r²SCAN": 0.89, "HSE06": 0.83, "PBEsol": 0.92}, "initial-state_part_in_r²SCAN_eV": 1.06, "final-state_part_in_r²SCAN_eV": -0.17}, {"from": "free ZnMe2's Zn bonded to 2 C", "eV": {"r²SCAN": -0.63, "HSE06": -0.56, "PBEsol": -0.74}, "initial-state_part_in_r²SCAN_eV": 0.67, "final-state_part_in_r²SCAN_eV": -1.3}], "in_r²SCAN": {"bader_charge_without_and_with_the_hole_e": [0.93, 1.48], "species'_gain_of_bader_electrons_with_the_hole": 0.21, "correction_for_the_hole's_images_already_included_eV": 2.89}}, {"line": "C 1s", "atom": "C2", "which_is": "C in ZnMe2, bonded to 3 H and Zn, and to Zn of the surface", "atoms_like_it_with_itself": 1, "bond_lengths_ang": {"H": [1.09, 1.1, 1.1], "Zn": [2.1], "surface Zn": [2.13]}, "height_over_the_clean_face's_outermost_heavy_atom_ang": 0.5, "binding_energy_eV": {"r²SCAN": 290.24, "HSE06": 290.33, "PBEsol": 290.25}, "shifts": [{"from": "free ZnMe2's C bonded to 3 H and Zn", "eV": {"r²SCAN": 0.68, "HSE06": 0.78, "PBEsol": 0.56}, "initial-state_part_in_r²SCAN_eV": 2.22, "final-state_part_in_r²SCAN_eV": -1.54}], "in_r²SCAN": {"bader_charge_without_and_with_the_hole_e": [-0.51, -1.26], "species'_gain_of_bader_electrons_with_the_hole": 0.28, "correction_for_the_hole's_images_already_included_eV": 2.86}}, {"line": "C 1s", "atom": "C3", "which_is": "C in ZnMe2, bonded to 3 H and Zn", "atoms_like_it_with_itself": 1, "bond_lengths_ang": {"H": [1.09, 1.09, 1.09], "Zn": [1.93]}, "height_over_the_clean_face's_outermost_heavy_atom_ang": 1.2, "binding_energy_eV": {"r²SCAN": 289.12, "HSE06": 289.14, "PBEsol": 289.2}, "shifts": [{"from": "free ZnMe2's C bonded to 3 H and Zn", "eV": {"r²SCAN": -0.44, "HSE06": -0.41, "PBEsol": -0.49}, "initial-state_part_in_r²SCAN_eV": 0.73, "final-state_part_in_r²SCAN_eV": -1.17}], "in_r²SCAN": {"bader_charge_without_and_with_the_hole_e": [-0.38, -1.19], "species'_gain_of_bader_electrons_with_the_hole": 0.14, "correction_for_the_hole's_images_already_included_eV": 3.04}}, {"line": "Zn 2p3/2", "atom": "Zn4", "which_is": "surface Zn bonded to 3 O, and to C and Zn of the species", "atoms_like_it_with_itself": 1, "bond_lengths_ang": {"O": [1.91, 1.99, 2.09], "species C": [2.13], "species Zn": [2.66]}, "height_over_the_clean_face's_outermost_heavy_atom_ang": -1.5, "binding_energy_eV": {"r²SCAN": 1027.49, "HSE06": 1027.61, "PBEsol": 1027.36}, "shifts": [{"from": "the substrate's own line", "eV": {"r²SCAN": 0.33, "HSE06": 0.31, "PBEsol": 0.36}, "initial-state_part_in_r²SCAN_eV": 0.41, "final-state_part_in_r²SCAN_eV": -0.08}], "in_r²SCAN": {"bader_charge_without_and_with_the_hole_e": [1.21, 1.78], "correction_for_the_hole's_images_already_included_eV": 2.64}}, {"line": "O 1s", "atom": "O5", "which_is": "surface O bonded to 2 Ga, and to Zn of the species", "atoms_like_it_with_itself": 1, "bond_lengths_ang": {"Ga": [1.87, 1.88], "species Zn": [2.08]}, "height_over_the_clean_face's_outermost_heavy_atom_ang": -0.3, "binding_energy_eV": {"r²SCAN": 536.52, "HSE06": 536.55, "PBEsol": 536.6}, "shifts": [{"from": "the substrate's own line", "eV": {"r²SCAN": 0.49, "HSE06": 0.5, "PBEsol": 0.51}, "initial-state_part_in_r²SCAN_eV": 0.32, "final-state_part_in_r²SCAN_eV": 0.17}], "in_r²SCAN": {"bader_charge_without_and_with_the_hole_e": [-1.24, -0.76], "correction_for_the_hole's_images_already_included_eV": 2.7}}], "agreement_of_the_functionals": {"shifts_whose_sign_they_agree_on": 6, "shifts_whose_sign_they_disagree_on": 0, "their_mean_span": "0.11 eV, or 19% of the shifts' mean size"}, "clean_face's_top_atoms'_binding_energies_in_r²SCAN_eV": ["Zn bonded to 3 O, 3.0 Å deep: 1027.48", "Zn bonded to 3 O, 1.9 Å deep: 1028.13", "O bonded to Ga and In, 0.0 Å deep: 535.19", "O bonded to 2 Ga and Zn, 3.1 Å deep: 536.43", "O bonded to Zn and 2 Ga, 0.9 Å deep: 537.14", "O bonded to Ga, Zn and In, 2.0 Å deep: 536.06", "O bonded to Ga, Zn and In, 2.1 Å deep: 536.50", "O bonded to 3 Ga, 2.8 Å deep: 535.98", "O bonded to 3 Ga, 1.5 Å deep: 537.15", "O bonded to 2 Ga, 0.4 Å deep: 535.70"], "structure": {"about": "In Å, with z along the outward normal. The atoms with lines are numbered, and the rest of the species and the slab's nearest atoms follow.", "cell_ang": [[10.829, 0.0, 0.0], [0.318, 10.751, 0.0], [0.0, 0.0, 24.0]], "atoms": ["Zn1 0.00 0.00 0.00", "C2 2.07 0.28 -0.08", "C3 -1.67 0.70 0.68", "Zn4 1.46 0.92 -2.02", "O5 -0.34 -1.84 -0.91", "H 2.86 1.01 -0.33", "H 2.52 -0.71 -0.09", "H 1.90 0.55 0.97", "H -2.49 0.03 0.43", "H -1.64 0.80 1.77", "H -1.87 1.68 0.26", "Ga 0.72 -3.09 -1.80", "Ga -0.87 -1.02 -2.52", "O 1.74 2.75 -2.53", "O -0.38 0.71 -2.75", "O 2.74 -0.36 -3.06", "O 0.38 -2.19 -3.37", "Zn 3.72 -1.86 -2.13", "O 2.54 -3.08 -1.40", "Zn 4.76 0.46 -2.91", "In 3.01 2.81 -4.26", "O 4.56 2.31 -2.86", "Ga 2.26 -0.67 -4.83", "O -2.16 -1.58 -3.69", "Ga 0.67 4.21 -2.85", "O 2.35 1.11 -5.40", "O 7.12 4.14 -1.48", "O 1.23 5.79 -2.03"]}, "run_times": ["the ground state of a slab in VASP, in PBEsol and then r²SCAN and then HSE06, with its answer to a field (102 atoms): 1,910 s on 16 vCPUs (AMD EPYC).", "a core hole of a slab in VASP, in PBEsol and then r²SCAN and then HSE06, 5 runs (102 atoms): 704 to 1,243 s each on 16 vCPUs (AMD EPYC, Intel Xeon)."]}